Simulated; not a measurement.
{"formula": "Cs3CuCd2F9", "space_group": "C2/m", "property": "relaxed structure and formation energy", "method": {"name": "r²SCAN+U (U = 3 eV on Cu)", "program": "dft", "known_error": "On oxides, oxysalts and halides of mono- and divalent Cu in our tests, each left out of the fit of its elements' energies, it missed measured formation enthalpies by 0.02 eV per atom on average. Its competing phases and elements may have used any of our builds. Put on one zero, their energies agreed within 0.13 meV per atom in nine of ten, but about one magnetic run in fifty ended in another state."}, "notes": ["A learned potential took the relaxation's first steps, and DFT finished it. No distortion of lower symmetry was looked for, except any that an order of spins or orbitals brings, so the crystal may be unstable against one.", "The hull is built from a list of measured and predicted phases of these elements, in the same method. Most of those were relaxed by a learned potential and then loosely by DFT, which in a few left the potential's cell as it was.", "The energies of the metals with a U, and of O₂, F₂ and Cl₂, each have a shift that is fitted to measured formation enthalpies.", "A label such as Cs1 counts that element's sites, in the structure's order.", "The formation energy is relative to bcc Cs, Cu's fitted energy, hcp Cd and F₂'s fitted energy.", "Our list of phases has no other structure of this formula, so none was compared.", "Its gap is called direct or indirect in the zone of the magnetic cell, which is twice as large as the crystal's primitive cell and folds its bands.", "In our tests on five chlorides and bromides, the gap in r²SCAN with a U was up to 1.5 eV too narrow. We have tested no fluoride, whose gap may be several eV too narrow.", "r²SCAN+U can choose the wrong magnetic order, or give one to a crystal that really has none.", "With a U, an order of the d orbitals can distort a crystal far more than it really does."], "caution": "Some of these results are doubtful; see the notes after them.", "structure": {"cell": {"a": 10.912, "b": 6.111, "c": 7.616, "beta": 92.37}, "sites": [["Cs", "2a", 0, 0, 0], ["Cs", "4i", 0.3299, 0, 0.6664], ["Cu", "2c", 0, 0, 0.5], ["Cd", "4i", 0.3386, 0, 0.1762], ["F", "2b", 0, 0.5, 0], ["F", "4e", 0.25, 0.25, 0], ["F", "4i", 0.1758, 0, 0.3348], ["F", "8j", 0.072, 0.2281, 0.6526]], "relaxed_in": "r²SCAN+U (U = 3 eV on Cu)", "before_relaxation": {"source": "a calculated one from the Alexandria database", "space_group": "P-3m1", "cell": {"a": 6.287, "c": 7.715}, "sites": [["Cs", "1a", 0, 0, 0], ["Cs", "2d", "1/3", "2/3", 0.3336], ["Cu", "1b", 0, 0, 0.5], ["Cd", "2d", "1/3", "2/3", 0.822], ["F", "3e", 0.5, 0, 0], ["F", "6i", 0.1583, 0.8417, 0.6554]]}}, "values": {"formation_energy_eV_per_atom": -2.608, "energy_above_hull_meV_per_atom": 13, "band_gap_eV": 2.76, "gap_is_direct": false, "least_direct_gap_eV": 2.79, "density_g_per_cm3": 5.62, "volume_Å3_per_atom": 16.91, "magnetic_order": "antiferromagnetic", "kind_of_order_is_decided_in_this_method": true, "net_moment_μB_per_formula_unit": 0.0, "dimensions_of_bonding": 3, "is_polar": false, "nearest_neighbours_Å": {"Cu–F": 1.96, "Cd–F": 2.19, "Cs–F": 2.98}, "neighbours": {"Cs1 and Cs2": "12 F at 2.98 to 3.17 Å [CsF₁₂ cuboctahedron]", "Cu": "6 F (4 at 1.96 and 2 at 2.34 Å) [CuF₆ octahedron, uneven bonds]", "Cd": "6 F at 2.19 to 2.30 Å [CdF₆ octahedron]", "F1 and F2": "2 Cd at 2.23 to 2.26 Å (180° apart) and 4 Cs at 3.06 to 3.13 Å", "F3": "1 Cd at 2.19 Å, 1 Cu at 2.34 Å (Cd–F–Cu 179°) and 4 Cs (1 at 2.98, 2 at 3.06 and 1 at 3.13 Å)", "F4": "1 Cu at 1.96 Å, 1 Cd at 2.30 Å (Cu–F–Cd 178°) and 4 Cs at 3.12 to 3.17 Å"}, "shortest_distances_of_other_pairs_Å": {"Cs–Cd": 3.74, "Cs–Cu": 3.77}, "lowest_mixture_of_other_formulas": [{"formula": "CsCdF3", "space_group": "Pm-3m", "share_of_atoms": 0.611, "formation_energy_eV_per_atom": -2.742, "structure_is_from": "the Materials Project"}, {"formula": "Cs7Cu6F19", "space_group": "P2_1/c", "share_of_atoms": 0.356, "formation_energy_eV_per_atom": -2.425, "structure_is_from": "the Materials Project"}, {"formula": "CdF2", "space_group": "Fm-3m", "share_of_atoms": 0.033, "formation_energy_eV_per_atom": -2.509, "structure_is_from": "the Materials Project"}], "energy_above_that_mixture_meV_per_atom": 13}, "notes_on_the_results": {"notes": ["The crystal's relaxation began in space group P-3m1 with 15 atoms in the primitive cell, and didn't keep that symmetry.", "Through its 6 F, Cu shares corners with 6 Cd. Through its 6 F, Cd shares corners with 3 Cu and 3 Cd (Cd–F–Cd 180°). That count leaves out Cs.", "Occupations of the d shells' natural orbitals, out of 1 for each spin, with U = 3 eV on Cu: Cu, majority 1.00 × 2, 0.99 × 3 and minority 1.00 × 3, 0.99, 0.20.", "The electrons with a U may settle in several states, and this is the lowest that a search found in this cell. The orbitals with a U have less symmetry than the starting structure, and the atoms were free to follow."]}, "run_times": {"relaxation_and_ground_state": ["The learned potential PET-MAD, first guess at the structure, which DFT may not use (15 atoms): 7 s on 4 vCPUs (AMD EPYC).", "r²SCAN+U single point (15 atoms, 36 k-points, spin-polarised): 29 s on 4 vCPUs (Intel Xeon).", "r²SCAN+U search for the lowest filling of the orbitals, 3 runs (spin-polarised, light settings): from 39 s (30 atoms, 6 k-points) to 1.7 min (15 atoms, 18 k-points) on 4 vCPUs (Intel Xeon), summing to 3.8 min.", "r²SCAN+U single point, 13 runs: from 13 s (15 atoms, 30 k-points, light settings) to 49 s (30 atoms, 15 k-points, spin-polarised, light settings) on 4 vCPUs (Intel Xeon), summing to 5.6 min.", "r²SCAN+U single point, 8 runs (spin-polarised): from 6 s (30 atoms, 12 k-points, light settings) to 54 s (30 atoms, 72 k-points) on 16 vCPUs, summing to 3.0 min.", "r²SCAN+U relaxation, 3 runs (15 atoms, 36 k-points, spin-polarised): from 15 s (6 steps) to 24 s (7 steps) on 16 vCPUs (Intel Xeon), summing to 56 s.", "r²SCAN+U single point with band energies, 2 runs (30 atoms, 72 k-points, spin-polarised): 80 s (bands at 81 k-points) and 94 s (bands at 45 k-points) on 16 vCPUs (Intel Xeon).", "Together these used 2.5 vCPU-hours."]}}